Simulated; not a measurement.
{"property": "adsorption energy", "adsorbate": "MeSO3H", "adsorbate_name": "methanesulfonic acid", "adsorbate_formula": "CH4O3S", "surface": "bare β-Mo₂N(001)", "definition": "The energy of the slab with one adsorbate, less those of the relaxed clean slab and the free adsorbate, so that a negative one means binding. It has no zero-point, thermal or spin–orbit term.", "method": "Plane-wave PAW DFT, with a dipole correction and Gaussian smearing of 0.2 eV, extrapolated to none. r²SCAN+rVV10 relaxed the slabs at a cutoff of 570 eV with a shifted 2×2 mesh, and their energies are single points with a Γ-centred 3×3 mesh. rev-vdW-DF2 and vdW-DF2 each relaxed the lowest structure and its references again, with no search of its own (so a looser form may be lower in it) and with the slab scaled to its own lattice, at 510 eV (570 for vdW-DF2). The free adsorbate is in a box, at Γ with 0.01 eV of smearing, relaxed from a conformer that the learned potential OrbMol chose. The DFT code's cutoffs are the middle of a smooth edge, and its single points have its search for lower electronic states. The slab's runs have no spin, though r²SCAN+rVV10 would lower the clean one's free energy at this smearing by 0.04 eV by making it magnetic, which is probably an artefact.", "slab": "The slab was cut from the bulk crystal, with 4 atomic layers. The lowest 2 are held at the bulk's places. The best arrangements from annealing with the learned potential PET-MAD-S were at most 0.01 eV lower in DFT. Its cell has 64 Mo and 32 N, and one adsorbate on one side, which is 0.69 per nm².", "search": "The learned potential PET-MAD with D3 and another learned potential proposed poses from 240 starts and 48 further moves. DFT took a few steps in 13 trials, and went on to relax 4. The search was for the whole molecule, and didn't look for its reactions, whose products may lie much lower. Starts were put in contact, so a barrier may lie between the gas and a structure here.", "known_errors": "Against 5 measured energies of small molecules on RuO₂, IrO₂ and TiN, r²SCAN+rVV10 failed our check. It missed them by 0.47 eV on average (41% of their mean), mostly binding too strongly. The other methods' errors in the energies were 31% in rev-vdW-DF2, 17% in vdW-DF2 and 36% in RPBE. None of those adsorbates had S. Against the RPA on its own structures, on Cu, Ru, Mo and TiN, r²SCAN+rVV10 bound molecules more strongly by 0.42 eV on average (44%, in 38 cases), and atoms and radicals by 0.45 eV (12%, in 17). rev-vdW-DF2 did so by 21% and 13%. In 70 random cases, two searches that were at least as thorough as this one differed by over 0.05 eV in five (by up to 1.2 eV, or about 50%), and in a sixth only one of them found a minimum with the molecule whole. So a lower structure is missed in a few per cent or more. In 25 cases, 1.3 to 2 times the area moved the energy by 0.02 eV on average (1%), and 0.19 at most. On ten metallic faces two more held layers moved CO's and O's energies by 0.06 eV on average (2%), and by 0.13 at most.", "notes": ["The energies here count from a higher, metastable form."], "adsorption_energy_eV": {"r²SCAN+rVV10": -1.48, "rev-vdW-DF2": -1.26, "vdW-DF2": -0.99}, "agreement": "The 3 functionals agree on the sign. They span 0.49 eV, or 33% of r²SCAN+rVV10's value.", "lower_product_from_another_start": {"about": "So in r²SCAN+rVV10 the whole adsorbate is at best metastable. The barrier to this wasn't calculated and may be high, and other products may lie lower.", "binding": "It is split into CH3O2S (bonded to the surface's Mo) and OH (bonded to the surface's Mo). Within the adsorbate 1 S–O bond opened.", "energy_from_the_same_zero_eV": {"r²SCAN+rVV10": -4.27, "rev-vdW-DF2": -4.01, "vdW-DF2": -4.43}}, "log10_of_the_desorption_rate_per_s": {"about": "Only an estimate, which takes the binding energy for the barrier. Its prefactor of 1e16 per second is assumed, and could be off by two or three powers of ten. Each 0.1 eV of error in the energy is about another, and r²SCAN+rVV10 mostly binds too strongly, so the true rate is probably higher, and may lie outside the range. A reaction may come first.", "150 °C": {"r²SCAN+rVV10": -2, "range_over_the_functionals": [-2, 4]}, "300 °C": {"r²SCAN+rVV10": 3, "range_over_the_functionals": [3, 7]}}, "in_r²SCAN+rVV10": {"geometry": {"about": "A bond here is a distance within 0.4 Å of the sum of two covalent radii, or 0.3 Å with H.", "binding": "2 of its O are each bonded to 1 Mo of the surface. It donates 1 hydrogen bond.", "bonds_to_the_surface": {"adsorbate O (which had bonds to 1 S) to surface Mo (which had 3 N among its neighbours)": {"ang": [2.3], "bond_index_ICOBI": [0.23]}, "adsorbate O (which had bonds to 1 S) to surface Mo (which had 2 N among its neighbours)": {"ang": [2.33], "bond_index_ICOBI": [0.2]}}, "hydrogen_bonds_ang": [{"adsorbate O–H···N": 2.01}], "height_of_its_lowest_O_over_the_outermost_Mo_and_N_ang": 2.11, "its_most_changed_bonds_free_and_adsorbed_ang": {"S–O": [[1.607, 1.555], [1.424, 1.452], [1.432, 1.454]], "O–H": [[0.967, 1.015]], "S–C": [[1.766, 1.749]]}, "largest_move_in_the_slab_but_for_H_ang": {"N": 0.09}, "shortest_distance_to_its_periodic_images_ang": 8.86}, "parts_of_the_energy_eV": {"straining_the_slab": 0.11, "straining_the_adsorbate": 0.2, "joining_the_two_in_those_shapes": -1.79}, "rVV10's_term_within_the_whole_eV": -0.42, "bader_charges_e": {"net_on_the_adsorbate's_atoms": -0.09, "at_its_closest_bonds_before_and_after": {"surface Mo (which had 3 N among its neighbours)": [0.94, 1.05], "adsorbate O (which had bonds to 1 S)": [-1.38, -1.4], "surface Mo (which had 2 N among its neighbours)": [0.62, 0.77]}}, "dipole_of_the_free_adsorbate_debye": 3.8, "work_function_clean_and_covered_eV": [3.79, 2.8], "d_band_centre_of_the_clean_site_from_the_fermi_level_eV": {"Mo": -0.35}, "structure": {"about": "In Å, from the slab's nearest atom, with z along the outward normal.", "cell_ang": [[12.014, 0.0, 0.0], [0.0, 12.014, 0.0], [0.0, 0.0, 27.0]], "adsorbate": ["C 0.06 -1.70 4.35", "S 0.03 -1.23 2.67", "O 1.26 -1.67 2.04", "O -1.22 -1.72 2.09", "O 0.00 0.32 2.81", "H 0.97 -1.29 4.80", "H 0.08 -2.79 4.37", "H -0.83 -1.32 4.83", "H 0.01 0.72 1.88"], "nearest_atoms_of_the_slab": ["N 0.00 0.00 0.00", "Mo -1.52 -1.56 -0.18", "Mo 1.51 -1.53 -0.27", "Mo 1.55 1.56 -0.21", "Mo -1.49 1.51 -0.31", "N 3.04 -3.04 0.07", "N -3.02 -3.05 0.06", "Mo 1.53 -4.55 -0.22", "Mo -1.50 -4.55 -0.32", "Mo 4.54 -1.53 -0.21"]}}, "as_the_other_functionals_relaxed_it": {"rev-vdW-DF2": {"lattice_longer_by_percent": 0.3, "bond_from_its_O_to_Mo_ang": 2.29}, "vdW-DF2": {"lattice_longer_by_percent": 2.9, "bond_from_its_O_to_Mo_ang": 2.39}}, "orbital_levels_from_the_vacuum_eV": {"about": "An empty level within 1.2 eV of the vacuum is left out.", "r²SCAN+rVV10": {"free_adsorbate": {"highest_filled": -7.95}}}, "runs_below": "They are those on the slab with its adsorbate, and any that ran out of memory. The references' had like inputs, and are left out with their warnings. The first steps were stopped after six on purpose, which the DFT code can call a failure.", "run_times": ["relaxations with a learned potential, and not DFT (105 atoms): 28 s on one shared H100.", "search for poses with the learned potential PET-MAD-S 1.6.0 and D3 (105 atoms): 1,519 s on 16 vCPUs (AMD EPYC).", "r²SCAN+rVV10 first steps from several poses in the DFT code, 4 runs (105 atoms): 797 to 2,073 s each on 8 vCPUs (AMD EPYC, Intel Xeon).", "r²SCAN+rVV10 relaxation, 3 runs (105 atoms): 174 to 529 s each on 8 vCPUs (AMD EPYC).", "r²SCAN+rVV10 single point, 2 runs (105 atoms): 761 to 921 s each on 16 vCPUs (AMD EPYC, Intel Xeon).", "rev-vdW-DF2 relaxation, 2 runs (105 atoms): 342 to 430 s each on 8 vCPUs (AMD EPYC, Intel Xeon).", "rev-vdW-DF2 single point, 2 runs (105 atoms): 79 to 90 s each on 16 vCPUs (AMD EPYC).", "vdW-DF2 relaxation, 2 runs (105 atoms): 403 to 929 s each on 8 vCPUs (AMD EPYC).", "vdW-DF2 single point, 2 runs (105 atoms): 136 to 171 s each on 16 vCPUs (AMD EPYC)."]}